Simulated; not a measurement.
{"formula": "CuAlTeO6", "space_group": "P4_2nm", "property": "band gap and magnetic moments under pressure", "method": {"name": "r²SCAN, from cells of slightly less and more volume with the shape and atoms relaxed, at 0 K", "program": "dft", "known_error": "In our tests of r²SCAN on nine mostly stiff crystals without moments, the gap's dE/d ln V was on average 1.0 eV from the measured one and its dE/dP 7 meV per GPa, though a soft crystal's error per GPa can be many times that, and those tests say nothing of a magnet's slopes."}, "notes": ["The slopes leave out spin–orbit coupling, which can change them.", "The remaining notes are on the crystal's structure and ground state.", "r²SCAN can choose the wrong magnetic order, or give one to a crystal that really has none."], "caution": "Some of these results are doubtful; see the notes after them.", "values": {"gap_slope_with_pressure_meV_per_GPa": null, "gap_slope_with_log_volume_eV": null, "least_direct_gap_slope_with_log_volume_eV": -4.29, "log_moment_slope_with_log_volume": -0.1, "hydrostatic_bulk_modulus_GPa": 208}, "structure": {"cell": {"a": 4.494, "c": 8.86}, "sites": [["Cu", "2a", 0, 0, 0], ["Al", "2a", 0, 0, 0.33], ["Te", "2a", 0, 0, 0.6658], ["O", "4c", 0.1901, 0.1901, 0.4972], ["O", "4c", 0.1957, 0.1957, 0.1713], ["O", "4c", 0.1988, 0.1988, 0.8285]], "relaxed_in": "r²SCAN", "starting_structure": "a calculated one from the Alexandria database"}, "ground_state": {"method": "r²SCAN", "program": "dft", "energy_above_hull_meV_per_atom": 21, "band_gap_eV": 0.93, "band_gap_with_spin_orbit_eV": 0.93, "magnetic_order": "antiferromagnetic"}, "notes_on_the_results": {"notes": ["With 2% less and more volume (steps of 0.02 in ln V), and the shape and atoms relaxed, in the same magnetic order, the pressure changes by +4.36 and −3.95 GPa, which is a bulk modulus of 208 GPa. Each 1% of volume changes a by 0.38% and c by 0.23%.", "The r²SCAN gap changes by +55 meV when squeezed and by −77 meV when stretched. Those make no single slope. The squeezed side alone gives a dE/d ln V of −2.74 eV and the stretched side −3.83, and neither counts as a result.", "The least direct gap changes by +84 meV when squeezed and by −87 meV when stretched, so its dE/d ln V is −4.29 eV and its dE/dP is 20.6 meV per GPa.", "The integral of the spin density's size, which is 0.22 μB per atom, changes by +0.18% when squeezed and by −0.20% when stretched, so d ln m/d ln V is −0.10.", "The remaining notes are on the crystal's structure and ground state.", "Without a U, the gap in r²SCAN of a compound with moments on an open d shell can be several times too narrow."]}, "run_times": {"this_property": ["r²SCAN relaxation in a fixed cell, 7 runs (36 atoms, 108 k-points, spin-polarised): from 61 s (2 steps) to 1.8 min (5 steps) on 16 vCPUs (AMD EPYC), summing to 9.7 min.", "r²SCAN single point with band energies, 3 runs (36 atoms, 108 k-points, bands at 47 k-points, spin-polarised): 55 s to 1.8 min each on 16 vCPUs, summing to 4.0 min.", "Together these used 3.6 vCPU-hours."]}}